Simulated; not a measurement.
{"step": "HI* → H* + I*", "covered_by": "I*, 6 in the cell, or 5.9 a nm²", "face": "Ru(0001)", "about": "Part of a network of reactions for the thermal atomic layer deposition of Ru on itself. The slab was cut from the crystal at rev-vdW-DF2's lattice (a = 2.711, c = 4.276 Å), and is 6.4 Å thick, with its lowest 50% of atoms held. In rev-vdW-DF2's tests of this slab with Cl, CO and an adatom, a finer k-mesh than the energies' moved an energy of adsorption by up to 0.01 eV (0.5%), a wider cell (where the site was the same) by 0.01 eV (0.6%), and more held layers by 0.07 eV (3.3%), where the percentages are of those energies' mean size.", "method": "Plane-wave PAW DFT in our DFT code. rev-vdW-DF2 made the structures and vibrations, from starts that learned potentials proposed, and r²SCAN+rVV10, optB88-vdW and RPBE are single points on those structures. optB88-vdW is close kin to rev-vdW-DF2, so their agreement shows little. RPBE has no dispersion, so it binds large fragments too weakly, to the slab and to each other. A star marks what is adsorbed. Energies are electronic, with no zero-point energy unless they say so. PET-MAD ran with D3 dispersion. The slab is Ru64, with its lowest 32 atoms held, in a cell of 1.02 nm² by 22.5 Å, with a dipole correction. Its k-mesh is 2×2 shifted for structures and 3×3 shifted for energies, which are extrapolated from a Gaussian smearing of 0.2 eV. Each energy had a search for lower electronic states. rev-vdW-DF2's also tested for a magnet, and the other methods have spin only where it found one. In a bond or a structure the slab's atoms are marked (s) and the layer's (l), and z is from the slab's highest atom under the layer alone. Atoms count as bonded within 1.22 times the sum of their covalent radii plus 0.1 Å, and hollows of different stacking aren't told apart. Wavenumbers are with the slab held still, so by the reduced mass the stretch of a bond to one of its atoms is too low, by up to about half where that atom is much the lighter. The layer is held still too, so the stretch of a heavy atom's bond to one of its light atoms can be several times too low. The layer's copies are spectators, and whatever the equation names is added to them. Every structure has that same count, which stay whole on the slab but are arranged anew, and its energy is taken against the layer alone, as its own search arranged it, which needn't be the lowest way. What is added can squeeze the spectators into the rest of a small cell, which can cost more than on a wide face at this coverage. Only a metal atom that is added, bare or in a complex, may bond to spectators, and not if one of its ligands is their like. Any other bond to one counts as another species, and so as another step. Whether such a layer would form, or last at a process's temperature, isn't tested here. Each reactant and product is at its lowest found, in a cell of its own with the whole layer.", "the_layer_alone_in_rev-vdW-DF2": {"copies_by_their_bonds": {"I to 3 Ru": 6}}, "search": "The learned potential PET-MAD began 18 scans and 40 guesses with the bonds half made, tried tops in 112 further arrangements of the spectators, and refined the lowest. DFT tried 2 of its lowest paths, and a lower one may exist. Moves between sites, of the spectators too, are taken to be faster than the step.", "known_errors": ["Against 15 barriers of small molecules on Ru, Rh, Ir and NiAl, derived from measurements (three are those of functionals that match molecular beams, one of them RPBE), the mean absolute error was 0.41 eV (46% of the mean size) in rev-vdW-DF2, 0.50 (55%) in r²SCAN+rVV10, 0.35 (39%) in optB88-vdW and 0.16 (18%) in RPBE. On average rev-vdW-DF2 put the 7 from the gas 0.56 eV (77%) too low, the 5 splittings on the surface 0.29 eV (31%) too low and the 3 recombinations 0.28 eV (22%) too high. In rev-vdW-DF2, 29 differences between them of over 0.2 eV (0.87 on average) were 58% off, and 86% had the right sign. So rev-vdW-DF2 missed our pass mark (0.2 eV and 25%, with differences under 50% off and 85% right in sign). RPBE met it. Trends between faces are barely tested. No measured case had a halogen, a precursor or a large ligand, or was on Mo or a silicide.", "That check is of clean faces. Among spectators only two values were checked, water's binding among O on Ru and CO's barrier to burning among O on Rh (with 0.44 of a layer, against the measured 0.5), and the mean absolute error was 0.18 eV (20% of the mean size) in rev-vdW-DF2, 0.33 (37%) in r²SCAN+rVV10, 0.18 (21%) in optB88-vdW and 0.27 (30%) in RPBE. These are too few for a pass.", "A lower arrangement may exist. A fragment that is no step's reactant has seldom had such a start.", "Of 161 random states and tops on covered faces, a search twice as long from another seed found one lower by over 0.1 eV for 29 (18%), by 1.12 eV at most, and only a higher one for 25. It found one for 1 of the 2 that had none.", "In 14 random cases with no spin in the narrower cells, VASP's r²SCAN+rVV10 gave the saddles' heights over their two ends within 0.008 eV of this program's on average (1.0% of their mean size), and 0.04 eV at worst."], "outcome": "The top is a saddle that was converged on DFT's forces, with a negative curvature along its mode. DFT relaxations from its two sides gave the structures before and after it. Those could stop at 0.05 eV/Å, so either may be a shelf and no true minimum. The saddle's mode hardly changes the reacting I–H distance, so it's mainly another motion, such as a turn, a slide or an approach to the slab.", "top_above_the_reactants_eV": {"covered": {"rev-vdW-DF2": 0.19, "r²SCAN+rVV10": 0.21, "optB88-vdW": 0.21, "RPBE": 0.22, "range": "0.03 eV, 14% of their mean size (0.02 eV without RPBE)"}}, "top_above_the_free_molecule_eV": {"covered": {"rev-vdW-DF2": -0.55, "r²SCAN+rVV10": -0.7, "optB88-vdW": -0.54, "RPBE": 0.38, "range": "1.08 eV, 199% of their mean size (0.16 eV without RPBE)", "signs": "differ, but only by RPBE's"}}, "top_above_the_products_eV": {"covered": {"rev-vdW-DF2": 1.31, "r²SCAN+rVV10": 1.4, "optB88-vdW": 1.3, "RPBE": 1.25, "range": "0.15 eV, 11% of their mean size (0.10 eV without RPBE)"}}, "reaction_energy_eV": {"covered": {"rev-vdW-DF2": -1.12, "r²SCAN+rVV10": -1.19, "optB88-vdW": -1.09, "RPBE": -1.03, "range": "0.16 eV, 14% of their mean size (0.10 eV without RPBE)", "signs": "agree"}, "clean": {"rev-vdW-DF2": -2.42, "r²SCAN+rVV10": -2.64, "optB88-vdW": -2.32, "RPBE": -2.24}}, "rates": {"about": "By transition-state theory, at kT/h over the highest in free energy of the top and the two sides, with no tunnelling, diffusion or count of equivalent paths. Where two fragments meet, a constant is per site, and is to be multiplied by both coverages. The adsorbate's atoms vibrate harmonically on a rigid slab, with imaginary modes and those under 50 cm⁻¹ raised to that, which understates the entropy of what is loosely bound. They leave out the layer's own vibrations and the entropy of its arrangements.", "°C": [200, 300, 400], "forward": {"rev-vdW-DF2_zero_point_change_to_the_top_eV": -0.05, "rev-vdW-DF2_prefactor_over_the_top_at_300_°C_per_s": "9.8e+12", "log10_rate_constant_per_s": {"rev-vdW-DF2": [11.4, 11.8, 12.0], "r²SCAN+rVV10": [11.2, 11.6, 11.8], "optB88-vdW": [11.2, 11.6, 11.8], "RPBE": [11.1, 11.5, 11.7], "range": [0.3, 0.3, 0.3], "range_without_RPBE": [0.2, 0.2, 0.2]}}, "backward": {"rev-vdW-DF2_zero_point_change_to_the_top_eV": -0.07, "rev-vdW-DF2_prefactor_over_the_top_at_300_°C_per_s": "1.9e+13", "log10_rate_constant_per_s": {"rev-vdW-DF2": [-0.1, 2.3, 4.0], "r²SCAN+rVV10": [-1.0, 1.5, 3.3], "optB88-vdW": [0.1, 2.4, 4.1], "RPBE": [0.6, 2.9, 4.5], "range": [1.6, 1.4, 1.2], "range_without_RPBE": [1.1, 0.9, 0.8]}}, "from_the_gas": {"about": "Of an ideal gas that is trapped at every collision, and then either leaves or takes this step, on 15 sites a nm². It assumes a free way to where the path begins, which may be a ready hole in the layer, so the real chance may be orders of magnitude lower.", "collisions_per_site_and_s_at_10_Pa": [7100.0, 6500.0, 6000.0], "log10_chance_per_collision_if_the_way_in_is_free": {"rev-vdW-DF2": [0.0, 0.0, 0.0], "r²SCAN+rVV10": [0.0, 0.0, 0.0], "optB88-vdW": [0.0, 0.0, 0.0], "RPBE": [-6.3, -5.5, -5.0], "range": [6.3, 5.5, 5.0], "range_without_RPBE": [0.0, 0.0, 0.0]}}}, "in_rev-vdW-DF2": {"apart": {"HI*": "I to 1 Ru", "H*": "H to 3 Ru", "I*": "I to 1 Ru"}, "along_the_path": {"before": {"eV_against_the_top_on_the_structures_mesh": -0.19, "parting_I1–H2_Å": 1.7, "bonded": "I to 1 Ru"}, "top": {"eV_against_the_top_on_the_structures_mesh": 0.0, "parting_I1–H2_Å": 1.73, "bonded": "I to 1 Ru"}, "after": {"eV_against_the_top_on_the_structures_mesh": -1.0, "parting_I1–H2_Å": 2.67, "bonded": "I to 1 Ru; H to 3 Ru"}}, "at_the_top": {"bonds_to_the_slab_Å": {"I1–Ru(s)": [2.8]}, "own_bonds_Å": {"I1–H2": 1.73}, "bader_charge_e": 0.01, "bader_charges_e": {"I1": 0.01, "H2": -0.0}, "work_function_eV": {"the_layer_alone": 4.43, "with_it": 4.34}, "wavenumbers_cm-1": "582i 63 66 80 327 1369", "to_the_nearest_spectators_Å": ["H2–I(l) 2.53", "I1–I(l) 3.91", "I1–I(l) 3.97"]}}, "notes": ["The clean face's top is no saddle.", "In RPBE the reactant lies above the free molecule at this structure, so barriers and rates from that state mean little there."], "doubts": ["The barrier to getting through the layer from the gas has no estimate here, and may be what limits this step.", "Some of these results are doubtful; see the notes after them."], "notes_on_the_results": {"doubts": ["In rev-vdW-DF2 2 of 3 starts of HI* on the clean face didn't stay as they were. The lowest of those became H* + I*, 2.30 eV below the given state, which may be short-lived."]}, "run_times": ["a search for a fragment's layers with the learned potential PET-MAD (74 atoms): 681 s on 16 vCPUs (AMD EPYC).", "anneals by molecular dynamics, and relaxations with a learned potential, and not DFT (70 atoms): 118 s on one shared H100.", "relaxations with a learned potential, and not DFT (70 atoms): 1 s on one shared H100.", "rev-vdW-DF2 relaxation of a slab in our DFT code, 4 runs (70 atoms): 32 to 42 s each on 16 vCPUs (AMD EPYC).", "rev-vdW-DF2 single point on a slab in our DFT code, with a search for lower electronic states, 3 runs (70 to 72 atoms): 19 to 249 s each on 16 vCPUs (AMD EPYC).", "a search for a fragment's poses with the learned potential PET-MAD (66 atoms): 152 s on 16 vCPUs (AMD EPYC).", "a search for a step's saddles with the learned potential PET-MAD, 2 runs (66 to 72 atoms): 590 to 801 s each on 16 vCPUs (AMD EPYC).", "a search for a fragment's poses among spectators with the learned potential PET-MAD (72 atoms): 294 s on 16 vCPUs (Intel Xeon).", "rev-vdW-DF2 search for a saddle and its ends in our DFT code, with the learned potential PET-MAD choosing the steps (72 atoms): 699 s on 16 vCPUs (AMD EPYC).", "r²SCAN+rVV10 single point on a slab in our DFT code, with a search for lower electronic states, 2 runs (70 to 72 atoms): 115 to 195 s each on 16 vCPUs (AMD EPYC).", "optB88-vdW single point on a slab in our DFT code, with a search for lower electronic states, 2 runs (70 to 72 atoms): 55 to 78 s each on 16 vCPUs (AMD EPYC).", "RPBE single point on a slab in our DFT code, with a search for lower electronic states, 2 runs (70 to 72 atoms): 43 to 54 s each on 16 vCPUs (AMD EPYC, Intel Xeon).", "rev-vdW-DF2 force constants of an adsorbate by finite differences in our DFT code (72 atoms): 214 s on 16 vCPUs (Intel Xeon)."]}